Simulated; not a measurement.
{"formula": "Ca4Y3S8", "space_group": "C2/m", "property": "electric field gradients and quadrupole couplings", "method": {"name": "r²SCAN", "program": "dft", "known_error": "In our tests on 74 crystals, 83 quadrupole couplings of various elements lay typically 10% from the measured ones, and within 25% four times in five, though small ones can be far off."}, "notes": ["The gradients are for atoms at rest. Vzz is the tensor's principal value of largest size. A coupling is the size of eQVzz/h, for the isotope's tabulated quadrupole moment Q (Stone, IAEA, INDC(NDS)-0833, 2021). A site's number counts its element's sites in the structure's order."], "caution": "Some of these results are doubtful; see the notes after them.", "structure": {"cell": {"a": 11.134, "b": 11.19, "c": 7.902, "beta": 134.59}, "sites": [["Ca", "2a", 0, 0, 0], ["Ca", "2d", 0, 0.5, 0.5], ["Ca", "4e", 0.25, 0.25, 0], ["Y", "2b", 0, 0.5, 0], ["Y", "4f", 0.25, 0.25, 0.5], ["S", "4g", 0, 0.2519, 0], ["S", "4h", 0, 0.2514, 0.5], ["S", "4i", 0.2526, 0, 0.506], ["S", "4i", 0.259, 0, 0.0079]], "relaxed_in": "r²SCAN", "starting_structure": "a calculated one from the Alexandria database"}, "values": {"sites": {"Ca1": {"Vzz_1e21_V_per_m2": -0.73, "asymmetry": 0.86, "isotope": "43Ca", "quadrupole_coupling_size_MHz": 0.723, "highest_NQR_line_MHz": 0.143}, "Ca2": {"Vzz_1e21_V_per_m2": -0.7, "asymmetry": 0.72, "isotope": "43Ca", "quadrupole_coupling_size_MHz": 0.691, "highest_NQR_line_MHz": 0.14}, "Ca3": {"Vzz_1e21_V_per_m2": 0.88, "asymmetry": 0.87, "isotope": "43Ca", "quadrupole_coupling_size_MHz": 0.869, "highest_NQR_line_MHz": 0.171}, "Y1": {"Vzz_1e21_V_per_m2": -3.77, "asymmetry": 0.71}, "Y2": {"Vzz_1e21_V_per_m2": 2.47, "asymmetry": 0.36}, "S1": {"Vzz_1e21_V_per_m2": 1.98, "asymmetry": 0.95, "Vzz_axis": "towards a neighbouring Y", "isotope": "33S", "quadrupole_coupling_size_MHz": 3.33, "highest_NQR_line_MHz": 1.9}, "S2": {"Vzz_1e21_V_per_m2": -3.29, "asymmetry": 0.76, "Vzz_axis": "along b (towards a neighbouring Ca)", "isotope": "33S", "quadrupole_coupling_size_MHz": 5.52, "highest_NQR_line_MHz": 3.02}, "S3": {"Vzz_1e21_V_per_m2": -3.93, "asymmetry": 0.35, "Vzz_axis": "along a (towards a neighbouring Ca)", "isotope": "33S", "quadrupole_coupling_size_MHz": 6.6, "highest_NQR_line_MHz": 3.37}, "S4": {"Vzz_1e21_V_per_m2": -2.64, "asymmetry": 0.36, "Vzz_axis": "towards a neighbouring Ca", "isotope": "33S", "quadrupole_coupling_size_MHz": 4.43, "highest_NQR_line_MHz": 2.26}}}, "ground_state": {"method": "r²SCAN", "program": "dft", "energy_above_hull_meV_per_atom": 51, "magnetic_order": "none"}, "notes_on_the_results": {"notes": ["By Löwdin's projections, S2's p orbital along the axis of Vzz holds 1.67 electrons, and the two across it 1.61 each on average; S3's p orbital along the axis of Vzz holds 1.67 electrons, and the two across it 1.59 each on average; S4's p orbital along the axis of Vzz holds 1.68 electrons, and the two across it 1.62 each on average. These counts move charge from anions to cations, so they compare only between sites with like neighbours, and to about 0.03 electron. In our tests an imbalance of under 0.2 electron followed the gradient poorly.", "At Ca1, Ca2, Ca3, Y1 and Y2, a coarser mesh of k-points may change the gradient by up to a quarter, or by 0.04 × 10²¹ V/m² where it is small.", "Where the asymmetry is near 1, Vzz's sign and axis say little."]}, "run_times": {"this_property": ["r²SCAN single point with electric field gradients, 2 runs (15 atoms): 13 s (300 k-points) and 21 s (8×8×8 k-mesh) on 16 vCPUs (AMD EPYC).", "r²SCAN single point (15 atoms, 300 k-points): 21 s on 16 vCPUs (AMD EPYC).", "Together these used 15 vCPU-minutes."]}}